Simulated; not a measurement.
{"formula": "Ba3Ga5", "space_group": "Cmcm", "property": "electric field gradients and quadrupole couplings", "method": {"name": "r²SCAN", "program": "dft", "known_error": "In our tests on 74 crystals, 83 quadrupole couplings of various elements lay typically 10% from the measured ones, and within 25% four times in five, though small ones can be far off."}, "notes": ["The gradients are for atoms at rest. Vzz is the tensor's principal value of largest size. A coupling is the size of eQVzz/h, for the isotope's tabulated quadrupole moment Q (Stone, IAEA, INDC(NDS)-0833, 2021). A site's number counts its element's sites in the structure's order."], "caution": "Some of these results are doubtful; see the notes after them.", "values": {"sites": {"Ba1": {"Vzz_1e21_V_per_m2": -4.9, "asymmetry": 0.01, "isotope": "137Ba", "quadrupole_coupling_size_MHz": 28.0, "highest_NQR_line_MHz": 14.0}, "Ba2": {"Vzz_1e21_V_per_m2": 7.19, "asymmetry": 0.37, "isotope": "137Ba", "quadrupole_coupling_size_MHz": 41.1, "highest_NQR_line_MHz": 21.0}, "Ga1": {"Vzz_1e21_V_per_m2": 3.18, "asymmetry": 0.42, "Vzz_axis": "along a", "isotope": "69Ga", "quadrupole_coupling_size_MHz": 13.1, "highest_NQR_line_MHz": 6.76}, "Ga2": {"Vzz_1e21_V_per_m2": -5.17, "asymmetry": 0.86, "Vzz_axis": "at 61° to its shortest bond (to Ga)", "isotope": "69Ga", "quadrupole_coupling_size_MHz": 21.4, "highest_NQR_line_MHz": 11.9}, "Ga3": {"Vzz_1e21_V_per_m2": 2.98, "asymmetry": 0.56, "Vzz_axis": "at 66° to its shortest bond (to Ga)", "isotope": "69Ga", "quadrupole_coupling_size_MHz": 12.3, "highest_NQR_line_MHz": 6.46}}}, "structure": {"cell": {"a": 4.483, "b": 12.894, "c": 16.111}, "sites": [["Ba", "4c", 0, 0.1414, 0.25], ["Ba", "8f", 0, 0.4336, 0.0997], ["Ga", "4c", 0, 0.8419, 0.25], ["Ga", "8f", 0, 0.1659, 0.0381], ["Ga", "8f", 0, 0.2664, 0.6057]], "relaxed_in": "r²SCAN", "starting_structure": "a guess, made by putting other elements into another crystal's structure, and relaxing or resizing it with learned potentials"}, "ground_state": {"method": "r²SCAN", "program": "dft", "energy_above_hull_meV_per_atom": 31, "magnetic_order": "none"}, "notes_on_the_results": {"notes": ["By Löwdin's projections, Ga1's p orbital along the axis of Vzz holds 0.69 electrons, and the two across it 0.74 each on average; Ga2's p orbital along the axis of Vzz holds 0.75 electrons, and the two across it 0.66 each on average; Ga3's p orbital along the axis of Vzz holds 0.72 electrons, and the two across it 0.74 each on average. These counts move charge from anions to cations, so they compare only between sites with like neighbours, and to about 0.03 electron. In our tests an imbalance of under 0.2 electron followed the gradient poorly.", "At Ba1 and Ba2, a coarser mesh of k-points may change the gradient by up to a quarter, or by 0.04 × 10²¹ V/m² where it is small.", "Where the asymmetry is near 1, Vzz's sign and axis say little.", "The remaining notes are on the crystal's structure and ground state.", "The crystal's relaxation moved far from the starting structure."]}, "run_times": {"this_property": ["r²SCAN single point with electric field gradients, 2 runs (16 atoms): 20 s (192 k-points) and 37 s (450 k-points) on 16 vCPUs (Intel Xeon).", "r²SCAN single point (16 atoms, 192 k-points): 33 s on 16 vCPUs (Intel Xeon).", "Together these used 24 vCPU-minutes."]}}